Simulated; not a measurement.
{"formula": "LiBr", "space_group": "Fm-3m", "property": "the optical frequencies, with the atoms that move in each", "method": {"name": "lattice dynamics at Γ, starting from the crystal as relaxed in r²SCAN", "program": "our DFT code", "run_in": "r²SCAN", "as_run": ["Our DFT code calculated the vibrations at Γ by perturbation theory in r²SCAN, for the relaxed crystal."], "in_general": "The harmonic frequencies at the zone centre of the primitive cell are calculated in the ground state's own method and magnetic order, for a metal or an insulator. They leave out the longitudinal shift, anharmonicity and the rest of the zone, so they can't show that a crystal is stable. Against 15 or more crystals' measurements, r²SCAN's and HSE06's highest frequency was typically 2 or 3% off, more if soft. Our DFT code gives the force constants, or VASP the forces on displaced atoms, from which our own scripts take them. The scripts impose the crystal's symmetry and the acoustic sum rule, and find the modes."}, "notes": ["Our DFT code calculated the vibrations at Γ by perturbation theory in r²SCAN, for the relaxed crystal."], "values": {"lowest_optical_vibration_at_Γ_in_cm⁻¹": 158, "highest_vibration_at_Γ_without_the_longitudinal_shift_in_cm⁻¹": 158}, "structure": {"cell": {"a": 5.481}, "sites": [["Li", "4a", 0, 0, 0], ["Br", "4b", 0.5, 0.5, 0.5]], "relaxed_in": "r²SCAN", "starting_structure": "a measured one from the Crystallography Open Database"}, "notes_on_the_results": {"notes": ["Optical vibrations at Γ in cm⁻¹: 158 (×3). Its kinetic energy is 92% Li. In a polar crystal these are the transverse frequencies.", "Each element's frequency in cm⁻¹, if one of its atoms moved in every primitive cell, all in step, with the other atoms held, as a root mean square over sites and directions: Li 152 and Br 45. That leaves out the forces between an atom and its own copies, the nearest 3.9 Å away, so an atom that moved alone could be far faster. The root mean square of all the frequencies at Γ, with the three acoustic ones as zero, is 112 cm⁻¹."]}, "run_times": {"this_calculation": ["Our DFT code, r²SCAN DFPT Γ-point phonons with their ground state (2 atoms, 6×6×6 k-mesh): 3 s on 4 vCPUs (Intel Xeon)."]}}